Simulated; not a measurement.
{"step": "Ru(C6H6)* → Ru* + C6H6*", "abbreviations": {"C6H6": "benzene, C6H6"}, "face": "Ru(10-15)", "about": "Part of a network of reactions for the thermal atomic layer deposition of Ru on itself. The slab was cut from the crystal at rev-vdW-DF2's lattice (a = 2.711, c = 4.276 Å), and is 7.2 Å thick, with its lowest 50% of atoms held. It has narrow (0001) terraces, between steps of both close-packed sorts. In rev-vdW-DF2's tests of this slab with Cl, CO and an adatom, a finer k-mesh than the energies' moved an energy of adsorption by up to 0.01 eV (0.6%), a wider cell (where the site was the same) by 0.01 eV (0.6%), and more held layers by 0.13 eV (7.0%), where the percentages are of those energies' mean size.", "method": "Plane-wave PAW DFT in our DFT code. rev-vdW-DF2 made the structures and vibrations, from starts that learned potentials proposed, and r²SCAN+rVV10, optB88-vdW and RPBE are single points on those structures. optB88-vdW is close kin to rev-vdW-DF2, so their agreement shows little, and RPBE has no dispersion, so it binds large fragments too weakly. A star marks what is adsorbed. Each fragment is alone in its cell on a clean face, where a film that grows is crowded and rough. Energies are electronic, with no zero-point energy unless they say so. The slab is Ru80, with its lowest 40 atoms held, in a cell of 1.35 nm² by 22.5 Å, with a dipole correction. Its k-mesh is 2×2 shifted for structures and 3×3 for energies, which are extrapolated from a Gaussian smearing of 0.2 eV. Each energy had a search for lower electronic states. rev-vdW-DF2's also tested for a magnet, and the other methods have spin only where it found one. Wavenumbers are with the slab held still, so by the reduced mass the stretch of a bond to one of its atoms is too low, by up to about half where that atom is much the lighter. Reactants and products are each at their lowest found, and apart, from runs that aren't among those timed here. Atoms count as bonded within 1.22 times the sum of their covalent radii plus 0.1 Å, and hollows of different stacking aren't told apart.", "search": "The learned potential PET-MAD began 32 scans, and refined the lowest, which it also tried at 24 other places. Another learned potential climbed from 32 copies of the lowest tops. DFT tried 3 of the lowest paths, and a lower one may exist. Moves between sites and conformers are taken to be faster than the step. One calculator jumped between all these structures, which is the likely cause of any warning on its trajectory's energy.", "known_errors": ["Against 15 barriers of small molecules on Ru, Rh, Ir and NiAl, derived from measurements (three are those of functionals that match molecular beams, one of them RPBE), the mean absolute error was 0.41 eV (46% of the mean size) in rev-vdW-DF2, 0.50 (55%) in r²SCAN+rVV10, 0.35 (39%) in optB88-vdW and 0.16 (18%) in RPBE. On average rev-vdW-DF2 put the 7 from the gas 0.56 eV (77%) too low, the 5 splittings on the surface 0.29 eV (31%) too low and the 3 recombinations 0.28 eV (22%) too high. In rev-vdW-DF2, 29 differences between them of over 0.2 eV (0.87 on average) were 58% off, and 86% had the right sign. So rev-vdW-DF2 missed our pass mark (0.2 eV and 25%, with differences under 50% off and 85% right in sign). RPBE met it. Trends between faces are barely tested. No measured case had a halogen, a precursor or a large ligand, or was on Mo or a silicide.", "In all 26 whole reactions that were checked against tabulated enthalpies (of metal halides, carbonyls and RuO₄), all four methods put the way from the gaseous precursor to the film too far uphill, by a mean 1.6 to 1.9 eV a molecule (47% to 57% of the mean size). Their spread doesn't show this error, and how it's shared among the steps is unknown.", "A random 162 steps were searched again on PET-MAD alone, about three times as hard and from another seed. In rev-vdW-DF2 its top was over 0.1 eV lower (about 14% of a typical barrier) in 24, and that much higher in 11. Only 10 of the lower ones were converged saddles that lead to the products, and those were at most 0.5 eV lower.", "As a test of the program alone, VASP made r²SCAN+rVV10 single points on the same structures for 1099 steps of smaller fragments without spin. Its barriers differed from our DFT code's by a mean 0.004 eV (0.6% of their mean size), and by at most 0.03."], "outcome": "The top is a saddle that was converged on DFT's forces, with a negative curvature along its mode. DFT relaxations from its two sides gave the structures before and after it. Those could stop at 0.05 eV/Å, so either may be a shelf and no true minimum.", "top_above_the_reactants_eV": {"rev-vdW-DF2": 0.81, "r²SCAN+rVV10": 0.86, "optB88-vdW": 0.87, "RPBE": 1.15, "range": "0.34 eV, 37% of their mean size (0.06 eV without RPBE)"}, "reaction_energy_eV": {"rev-vdW-DF2": 0.19, "r²SCAN+rVV10": 0.2, "optB88-vdW": 0.22, "RPBE": 0.32, "range": "0.13 eV, 56% of their mean size (0.03 eV without RPBE)", "signs": "agree"}, "rates": {"about": "By transition-state theory, at kT/h over the highest in free energy of the top and the two sides, with no tunnelling, diffusion or count of equivalent paths. Where two fragments meet, a constant is per site, and is to be multiplied by both coverages. The adsorbate's atoms vibrate harmonically on a rigid slab, with imaginary modes and those under 50 cm⁻¹ raised to that, which understates the entropy of what is loosely bound.", "°C": [200, 300, 400], "forward": {"rev-vdW-DF2_zero_point_change_to_the_top_eV": -0.07, "rev-vdW-DF2_prefactor_over_the_top_at_300_°C_per_s": "1.5e+12", "log10_rate_constant_per_s": {"rev-vdW-DF2": [4.3, 5.7, 6.7], "r²SCAN+rVV10": [3.7, 5.2, 6.3], "optB88-vdW": [3.6, 5.2, 6.2], "RPBE": [0.7, 2.7, 4.1], "range": [3.6, 3.0, 2.6], "range_without_RPBE": [0.7, 0.5, 0.5]}}, "backward": {"rev-vdW-DF2_zero_point_change_to_the_top_eV": -0.05, "rev-vdW-DF2_prefactor_over_the_top_at_300_°C_per_s": "9.9e+11", "log10_rate_constant_per_s": {"rev-vdW-DF2": [6.0, 7.0, 7.8], "r²SCAN+rVV10": [5.5, 6.7, 7.5], "optB88-vdW": [5.6, 6.7, 7.5], "RPBE": [3.7, 5.2, 6.2], "range": [2.3, 1.8, 1.6], "range_without_RPBE": [0.5, 0.3, 0.3]}}}, "in_rev-vdW-DF2": {"apart": {"Ru(C6H6)*": "Ru to 5 Ru; C to 1 Ru (×4)", "Ru*": "Ru to 5 Ru", "C6H6*": "C to 1 Ru (×5)"}, "along_the_path": {"before": {"eV_against_the_top_on_the_structures_mesh": -0.75, "parting_Ru1–C2_Å": 2.12, "bonded": "Ru to 5 Ru; C to 1 Ru (×4)"}, "top": {"eV_against_the_top_on_the_structures_mesh": 0.0, "parting_Ru1–C2_Å": 3.14, "bonded": "Ru to 5 Ru; C to 1 Ru (×5); C to 2 Ru"}, "after": {"eV_against_the_top_on_the_structures_mesh": -0.02, "parting_Ru1–C2_Å": 3.21, "bonded": "Ru to 5 Ru; C to 1 Ru (×5); C to 2 Ru"}}, "at_the_top": {"bonds_to_the_slab_Å": {"Ru1–Ru(s)": [2.46, 2.48, 2.49, 2.64, 2.66], "C2–Ru(s)": [2.15], "C4–Ru(s)": [2.29], "C6–Ru(s)": [2.22], "C8–Ru(s)": [2.4], "C10–Ru(s)": [2.26], "C12–Ru(s)": [2.39, 2.52]}, "own_bonds_Å": {"C2–C4": 1.44, "C4–C6": 1.47, "C6–C8": 1.45, "C8–C10": 1.42, "C2–C12": 1.45, "C10–C12": 1.46}, "bader_charge_e": -0.49, "bader_charges_e": {"Ru1": -0.03, "C2": -0.12, "C4": -0.14, "C6": -0.11, "C8": -0.09, "C10": -0.1, "C12": -0.14}, "work_function_eV": {"clean": 4.87, "with_it": 4.25}, "d_band_centre_of_the_bonded_atoms_when_clean_eV": -1.47, "largest_move_of_a_slab_atom_Å": 0.2, "wavenumbers_cm-1": "31i 89 120 127 145 189 258 268 296 415 464 512 549 587 702 728 778 795 846 858 865 908 929 978 1065 1083 1110 1266 1307 1344 1355 1372 1407 2877 2954 2959 3025 3040 3065", "structure_Å": "Ru1 0.00 0.00 0.52; C2 2.28 1.51 2.05; H3 1.38 1.51 2.68; C4 2.89 2.76 1.69; H5 2.42 3.68 2.08; C6 4.31 2.83 1.32; H7 4.87 3.72 1.66; C8 5.03 1.58 1.24; H9 6.12 1.63 1.31; C10 4.41 0.32 1.44; H11 5.03 -0.54 1.70; C12 2.99 0.26 1.80; H13 2.64 -0.62 2.36; Ru(s) -0.08 1.45 -1.50; Ru(s) 0.25 -1.41 -1.49; Ru(s) -2.17 -0.22 -0.66; Ru(s) 2.01 1.61 -0.08; Ru(s) 2.37 -1.07 -0.07; Ru(s) 4.15 3.19 -0.86; Ru(s) 4.44 0.48 -0.81"}}, "run_times": ["a search for a fragment's poses with the learned potential PET-MAD (93 atoms): 263 s on 16 vCPUs (AMD EPYC).", "a search for a step's saddles with the learned potential PET-MAD (93 atoms): 2,220 s on 16 vCPUs (AMD EPYC).", "rev-vdW-DF2 search for a saddle and its ends in our DFT code, with the learned potential PET-MAD choosing the steps, 3 runs (93 atoms): 317 to 10,088 s each on 16 vCPUs (AMD EPYC, Intel Xeon).", "rev-vdW-DF2 relaxation of a slab in our DFT code (80 atoms): 45 s on 16 vCPUs (AMD EPYC).", "rev-vdW-DF2 single point on a slab in our DFT code, with a search for lower electronic states, 3 runs (80 to 93 atoms): 29 to 689 s each on 16 vCPUs (AMD EPYC, Intel Xeon).", "r²SCAN+rVV10 single point on a slab in our DFT code, with a search for lower electronic states, 2 runs (80 to 93 atoms): 156 to 290 s each on 16 vCPUs (AMD EPYC, Intel Xeon).", "optB88-vdW single point on a slab in our DFT code, with a search for lower electronic states, 2 runs (80 to 93 atoms): 54 to 59 s each on 16 vCPUs (AMD EPYC).", "RPBE single point on a slab in our DFT code, with a search for lower electronic states, 2 runs (80 to 93 atoms): 37 to 142 s each on 16 vCPUs (AMD EPYC, Intel Xeon).", "searches for saddles and their ends with a learned potential, and not DFT (93 atoms): 28 s on one shared H100.", "rev-vdW-DF2 force constants of an adsorbate by finite differences in our DFT code, 3 runs (93 atoms): 692 to 1,055 s each on 16 vCPUs (AMD EPYC, Intel Xeon)."]}